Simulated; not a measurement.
{"material": "amorphous SiO₂/largely crystalline HfO₂ with an oxide layer of 75% Sc and 25% Y", "family": "dipole layers between amorphous silica and largely crystalline hafnia", "design": {"dopant": "Y", "codopant": "Sc", "share": 75}, "added_cations_1e14_per_cm2": {"Sc": 5.44, "Y": 1.81}, "method": "Learned potentials made this structure. NEP89 quenched the two films, and PET-MAD relaxed them, and then, with every mass set to 25 u, melted the middle of the stack at 5000 K, held it at 3200 K for 4.5 ps, cooled it to 1400 K in 9 ps and then to 100 K, and relaxed it. r²SCAN at 500 eV (PAW, Γ point, dipole correction) then relaxed it for up to 12 steps, towards 0.12 eV/Å. Atoms tagged 0 stayed where the potentials put them, and those tagged 2 moved as one body. The undoped stacks' and crystalline oxides' values were calculated beforehand in the DFT code, with the same PAW files. A threshold shift is the vacuum step of a blank, which is the same stack with a layer of HfO₂, less this stack's.", "check_against_measurements": "This method missed its check: for six elements, differences between mean shifts were 0.32 V off, where 0.25 was allowed and predicting no change gives 0.44. That supports a large change's direction, and not its size. The other quantities are unchecked. Measured with Sc alone, in other stacks: −0.05 V for a whole film of its oxide, with fixed charge taken out (Adachi et al., ECS Transactions 11(4), 157, 2007). Measured with Y alone, in other stacks: −0.14 V for 0.1 nm of its oxide, and −0.22 V for 0.7 nm (Zheng et al., IEEE Transactions on Electron Devices, 2022).", "limits": "There is no silicon channel, gate metal or fixed charge, and the layer was put at the interface by hand. The potentials have no explicit long-range electrostatics. PET-MAD's energies favour large dipoles more than r²SCAN's do, so it probably exaggerates differences between layers. The slab's free faces can set its gap. The melt's height is fixed by an assumed volume for each oxide, which the added thickness mostly repeats.", "note": "This is one small glass. Its step scatters from glass to glass by 0.6 to 1.2 V, depending on the layer, so only the mean of many is a prediction. A state's shares are as the DFT code divides it among the atoms, and another division would give other shares.", "zero_of_the_shifts": "The blank only adds HfO₂ to HfO₂, which should shift nothing, yet its vacuum step lies 0.26 ± 0.05 V from that of the stack with no layer, for an unknown cause. So the zero of these shifts is unsure by about that much, and those from the blank were mostly more negative than the measured ones. This layer's mean shift is negative from the blank and positive from the stack with no layer, so the calculation doesn't show which way it moves a threshold.", "threshold_shift_of_all_cells_V": {"mean": -0.136, "standard_error": 0.066, "cells": 128, "mean_from_the_stack_with_no_layer": 0.129}, "r2SCAN": {"vacuum_step_hafnia_less_silica_eV": -1.276, "slab_gap_eV": 4.27, "highest_filled_state_shares": {"Si": 0.01, "O": 0.92, "Hf": 0.05, "Sc": 0.02, "Y": 0.0}, "lowest_empty_state_shares": {"Si": 0.0, "O": 0.39, "Hf": 0.6, "Sc": 0.0, "Y": 0.0}, "threshold_shift_V": -0.699, "largest_force_left_eV_per_angstrom": 0.118, "dopants": {"Sc": {"effective_coordination_number": 4.77, "oxygen_bond_angstrom": 2.064, "share_of_its_oxygens_on_Si": 0.52, "share_of_its_oxygens_on_Hf": 0.48}, "Y": {"effective_coordination_number": 5.88, "oxygen_bond_angstrom": 2.317, "share_of_its_oxygens_on_Si": 0.79, "share_of_its_oxygens_on_Hf": 0.14}}, "Si_O_Si_bridges": 40, "oxygens_on_one_Si": 16, "O_O_bonds": 0}, "structure_from_the_learned_potentials": {"cell_angstrom": [10.5, 10.5, 29.0], "elements": "Si Si O O O Si O Si Si O O Si O O Si O O O O O O Si O O Si Si Si Si O O O Si O O O O Si O Si O O O O O Si O O O Si O O Si O Si O O Si O O O Si O Si O O O O O Si O Si O O O O Hf O Hf O Hf O O Hf O Hf Hf O O Hf O O O Hf O Hf O Hf O O O Hf O Hf O Hf Hf O Hf O O O O O O O O O O O O Hf O O O O Hf Hf O O Hf O O O Hf Hf Hf O Hf O O Hf O O O O O Sc O Sc O Sc O Sc O Sc Y O O O O Y O Sc O", "tags": "01101100010001111011011010111101100111011111110010010011101000001100010021211111222212222112121221111122111221211121212122121212122221222111221111111111111111111111", "positions_angstrom": [[5.265, 9.789, 6.3], [7.429, 5.869, 9.316], [2.416, 3.579, 12.259], [4.364, 3.748, 6.704], [8.521, 5.426, 10.425], [0.779, 3.662, 12.501], [2.082, 4.79, 7.355], [4.171, 7.804, 8.313], [0.012, 1.104, 7.026], [4.246, 0.618, 12.414], [4.382, 6.175, 8.032], [0.307, 8.926, 6.035], [2.952, 1.602, 7.509], [0.033, 2.241, 12.434], [9.246, 8.686, 11.457], [8.937, 2.848, 10.444], [5.674, 6.706, 16.627], [5.263, 8.869, 7.677], [0.192, 4.648, 11.382], [10.26, 0.468, 14.405], [6.665, 4.502, 8.825], [3.689, 7.731, 11.399], [1.782, 2.93, 9.248], [0.81, 10.486, 6.138], [0.142, 0.658, 12.872], [8.231, 9.89, 6.272], [0.805, 7.327, 16.188], [6.6, 7.419, 11.723], [7.347, 4.846, 17.871], [1.808, 0.628, 12.765], [0.596, 0.721, 8.525], [6.672, 5.425, 16.443], [0.447, 4.443, 13.85], [3.448, 6.298, 5.664], [4.139, 8.991, 5.373], [9.826, 7.522, 12.366], [2.909, 0.057, 11.696], [6.422, 2.934, 11.028], [2.056, 1.378, 8.842], [3.119, 6.223, 11.656], [9.353, 8.349, 9.849], [2.588, 3.788, 15.806], [6.488, 6.907, 10.136], [4.491, 4.521, 13.195], [9.633, 4.288, 10.226], [5.548, 4.222, 16.187], [1.498, 8.148, 5.244], [10.365, 4.466, 8.831], [7.895, 2.627, 11.701], [6.758, 9.815, 5.613], [2.825, 8.132, 7.454], [5.677, 3.53, 9.739], [8.307, 6.558, 8.124], [2.994, 7.885, 5.847], [3.922, 8.025, 9.842], [2.698, 0.597, 10.141], [3.639, 4.684, 11.84], [8.932, 0.849, 6.663], [10.002, 10.109, 11.809], [9.318, 9.075, 5.346], [3.603, 5.219, 6.924], [0.397, 2.699, 6.916], [4.455, 2.186, 7.311], [5.073, 0.924, 6.474], [4.36, 4.245, 10.436], [2.715, 8.942, 11.824], [5.297, 2.321, 8.71], [10.45, 8.149, 7.453], [1.056, 3.74, 8.025], [7.59, 8.738, 11.771], [9.045, 8.014, 8.283], [8.076, 9.159, 7.705], [2.148, 5.652, 23.696], [5.659, 9.734, 20.097], [9.144, 5.652, 23.693], [9.168, 8.633, 18.374], [5.598, 6.986, 19.758], [3.762, 5.781, 19.679], [0.532, 4.476, 18.004], [7.38, 0.685, 19.619], [9.137, 2.842, 23.752], [2.143, 0.401, 23.702], [0.395, 1.693, 23.33], [0.399, 0.44, 21.747], [9.302, 3.232, 18.097], [9.151, 9.531, 22.233], [9.149, 0.403, 23.704], [0.394, 3.166, 21.944], [3.896, 6.941, 23.329], [9.205, 1.767, 19.661], [3.94, 9.604, 18.136], [5.646, 8.091, 23.756], [7.513, 6.01, 19.653], [5.642, 0.401, 23.689], [2.206, 8.552, 18.478], [7.404, 0.434, 21.746], [2.147, 4.279, 22.225], [9.094, 4.512, 19.913], [2.121, 4.605, 20.183], [9.434, 3.487, 16.176], [5.66, 3.235, 18.344], [3.68, 7.074, 17.996], [9.141, 4.277, 22.227], [7.382, 5.688, 21.746], [0.447, 5.782, 19.601], [4.033, 0.575, 19.586], [10.102, 6.613, 15.4], [5.639, 4.281, 22.229], [2.148, 2.844, 23.753], [9.296, 7.039, 19.842], [2.146, 8.094, 23.755], [8.996, 9.763, 20.022], [2.274, 9.8, 20.126], [5.708, 1.828, 19.868], [7.4, 8.412, 21.944], [2.33, 1.236, 15.954], [5.641, 5.649, 23.707], [9.202, 9.764, 16.655], [3.884, 0.432, 21.741], [2.282, 1.771, 19.468], [5.647, 9.523, 22.226], [5.639, 2.842, 23.753], [2.049, 7.09, 19.858], [3.897, 8.408, 21.936], [7.387, 2.1, 17.848], [3.891, 1.692, 23.322], [2.39, 2.58, 17.464], [3.893, 3.156, 21.928], [5.674, 4.488, 19.998], [7.395, 6.941, 23.331], [0.399, 8.412, 21.934], [0.4, 5.689, 21.742], [7.389, 3.162, 21.934], [0.516, 0.797, 19.646], [0.399, 6.945, 23.324], [2.148, 9.53, 22.227], [3.9, 5.685, 21.745], [5.587, 8.263, 18.246], [6.572, 10.188, 14.927], [5.114, 7.967, 12.131], [7.392, 1.695, 23.325], [9.151, 8.091, 23.756], [0.362, 7.301, 17.834], [4.267, 1.847, 17.827], [7.53, 7.478, 18.168], [3.79, 4.388, 18.148], [6.346, 4.145, 13.871], [7.793, 1.177, 12.341], [3.79, 5.532, 16.476], [1.989, 6.242, 16.009], [7.606, 0.385, 16.306], [6.991, 9.949, 18.008], [6.177, 0.491, 13.22], [0.39, 1.817, 17.723], [0.571, 0.137, 16.169], [3.431, 2.238, 14.154], [6.995, 6.23, 12.702], [1.491, 8.785, 16.143], [5.592, 2.24, 14.132], [7.538, 5.39, 15.115], [9.086, 5.872, 13.443], [0.56, 9.801, 18.343], [0.528, 4.61, 15.821], [8.07, 3.761, 12.864]]}, "structure_after_r2SCAN": {"cell_angstrom": [10.5, 10.5, 29.0], "elements": "Si Si O O O Si O Si Si O O Si O O Si O O O O O O Si O O Si Si Si Si O O O Si O O O O Si O Si O O O O O Si O O O Si O O Si O Si O O Si O O O Si O Si O O O O O Si O Si O O O O Hf O Hf O Hf O O Hf O Hf Hf O O Hf O O O Hf O Hf O Hf O O O Hf O Hf O Hf Hf O Hf O O O O O O O O O O O O Hf O O O O Hf Hf O O Hf O O O Hf Hf Hf O Hf O O Hf O O O O O Sc O Sc O Sc O Sc O Sc Y O O O O Y O Sc O", "tags": "01101100010001111011011010111101100111011111110010010011101000001100010021211111222212222112121221111122111221211121212122121212122221222111221111111111111111111111", "positions_angstrom": [[5.265, 9.789, 6.3], [7.461, 5.843, 9.319], [2.571, 3.455, 12.069], [4.364, 3.748, 6.704], [8.543, 5.352, 10.425], [0.948, 3.475, 12.322], [2.082, 4.79, 7.355], [4.171, 7.804, 8.313], [0.012, 1.104, 7.026], [4.374, 0.478, 12.273], [4.382, 6.175, 8.032], [0.307, 8.926, 6.035], [2.952, 1.602, 7.509], [0.196, 2.067, 12.163], [9.327, 8.607, 11.447], [8.975, 2.748, 10.246], [6.193, 6.462, 16.339], [5.263, 8.869, 7.677], [0.216, 4.537, 11.35], [10.324, 0.496, 14.367], [6.665, 4.502, 8.825], [3.789, 7.664, 11.418], [1.788, 2.929, 9.248], [0.81, 10.486, 6.138], [0.262, 0.573, 12.824], [8.231, 9.89, 6.272], [1.337, 7.134, 15.804], [6.706, 7.321, 11.767], [7.782, 4.559, 17.613], [1.935, 0.507, 12.802], [0.596, 0.721, 8.525], [7.151, 5.16, 16.194], [0.696, 4.164, 13.719], [3.448, 6.298, 5.664], [4.139, 8.991, 5.373], [9.973, 7.416, 12.26], [2.981, -0.04, 11.652], [6.483, 2.896, 10.991], [2.056, 1.378, 8.842], [3.233, 6.159, 11.72], [9.36, 8.34, 9.834], [3.006, 3.588, 15.604], [6.556, 6.881, 10.167], [4.638, 4.355, 13.158], [9.638, 4.209, 10.194], [6.013, 3.976, 15.881], [1.498, 8.148, 5.244], [10.365, 4.466, 8.831], [7.981, 2.453, 11.515], [6.758, 9.815, 5.613], [2.825, 8.132, 7.454], [5.722, 3.513, 9.722], [8.307, 6.558, 8.124], [2.994, 7.885, 5.847], [3.997, 7.986, 9.858], [2.688, 0.558, 10.132], [3.763, 4.618, 11.832], [8.932, 0.849, 6.663], [10.134, 9.984, 11.815], [9.318, 9.075, 5.346], [3.603, 5.219, 6.924], [0.397, 2.699, 6.916], [4.455, 2.186, 7.311], [5.073, 0.924, 6.474], [4.452, 4.272, 10.401], [2.778, 8.849, 11.821], [5.297, 2.321, 8.71], [10.45, 8.149, 7.453], [1.056, 3.74, 8.025], [7.687, 8.649, 11.835], [9.045, 8.014, 8.283], [8.076, 9.159, 7.705], [2.704, 5.297, 23.379], [6.206, 9.4, 19.761], [9.7, 5.297, 23.376], [9.742, 8.271, 18.048], [6.141, 6.674, 19.432], [4.326, 5.497, 19.367], [1.179, 4.092, 17.757], [7.903, 0.341, 19.283], [9.693, 2.487, 23.435], [2.699, 0.046, 23.385], [0.951, 1.338, 23.013], [0.955, 0.085, 21.43], [9.791, 2.908, 17.87], [9.706, 9.176, 21.916], [9.705, 0.048, 23.387], [0.95, 2.811, 21.627], [4.452, 6.586, 23.011], [9.695, 1.434, 19.436], [4.469, 9.335, 17.813], [6.202, 7.736, 23.438], [8.046, 5.712, 19.356], [6.197, 0.046, 23.372], [2.754, 8.244, 18.161], [7.96, 0.079, 21.429], [2.703, 3.924, 21.908], [9.639, 4.186, 19.6], [2.699, 4.27, 19.877], [9.898, 3.336, 16.005], [6.167, 2.922, 18.056], [4.205, 6.801, 17.684], [9.697, 3.922, 21.91], [7.938, 5.333, 21.429], [1.032, 5.445, 19.308], [4.532, 0.282, 19.266], [10.58, 6.423, 15.11], [6.195, 3.926, 21.912], [2.704, 2.489, 23.436], [9.878, 6.691, 19.505], [2.702, 7.739, 23.437], [9.575, 9.425, 19.692], [2.81, 9.455, 19.811], [6.237, 1.49, 19.541], [7.956, 8.057, 21.626], [2.732, 1.053, 15.742], [6.197, 5.294, 23.39], [9.749, 9.329, 16.32], [4.44, 0.077, 21.424], [2.748, 1.436, 19.207], [6.203, 9.168, 21.908], [6.194, 2.487, 23.436], [2.588, 6.772, 19.547], [4.453, 8.053, 21.618], [7.937, 1.804, 17.548], [4.447, 1.337, 23.005], [2.807, 2.395, 17.28], [4.449, 2.801, 21.611], [6.21, 4.156, 19.712], [7.951, 6.586, 23.013], [0.955, 8.057, 21.616], [0.956, 5.334, 21.424], [7.944, 2.807, 21.617], [0.987, 0.443, 19.36], [0.955, 6.59, 23.007], [2.704, 9.175, 21.91], [4.456, 5.33, 21.427], [6.145, 8.011, 17.941], [7.026, 9.987, 14.652], [5.217, 7.896, 12.159], [7.948, 1.34, 23.007], [9.707, 7.737, 23.439], [0.964, 7.004, 17.476], [4.7, 1.614, 17.577], [8.072, 7.183, 17.894], [4.34, 4.144, 17.842], [6.591, 3.948, 13.697], [7.888, 0.958, 12.006], [4.27, 5.299, 16.148], [2.521, 6.063, 15.583], [8.263, 0.095, 15.889], [7.546, 9.667, 17.645], [6.372, 0.234, 13.004], [0.82, 1.501, 17.476], [1.042, -0.103, 15.938], [3.726, 2.1, 13.978], [7.131, 6.097, 12.686], [1.996, 8.596, 15.753], [5.875, 2.031, 13.882], [8.026, 5.086, 14.893], [9.371, 5.67, 13.244], [1.109, 9.505, 17.998], [0.973, 4.447, 15.63], [8.291, 3.526, 12.696]]}, "run_times": ["melt and quench of 2 cells with the learned potential PET-MAD, 64 runs (164 atoms): 3,015 to 5,520 s each on 4 vCPUs (AMD EPYC, Intel Xeon).", "r²SCAN relaxation, 128 runs (164 atoms): 101 to 997 s each on 16 vCPUs (AMD EPYC, Intel Xeon).", "HSE06 single point, 4 runs (164 atoms): 421 to 898 s each on 16 vCPUs (AMD EPYC, Intel Xeon)."]}